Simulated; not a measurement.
{"formula": "FePd3", "space_group": "I4/mmm", "property": "magnetic moments under pressure", "method": {"name": "r²SCAN, from cells of slightly less and more volume with the shape and atoms relaxed, at 0 K", "program": "dft", "known_error": "In our tests of r²SCAN on three strongly magnetic metals, the net moment's fall with pressure was within 12% of the measured one in two of them, but three times too small in YFe₂, and in 29 crystals whose d ln m/d ln V was 1 or more, another meta-GGA found no magnetic order in half, and typically differed by a factor of two in the rest."}, "notes": ["The remaining notes are on the crystal's structure and ground state.", "r²SCAN puts the magnetic metals Cr, Fe and Co too low in energy beside many of their compounds, so one that has been made can seem unstable, most of all where that element is among its competing phases.", "r²SCAN can give a metal moments that are too large, or that the real one lacks, and can choose the wrong order."], "caution": "The crystal's structure or ground state is in some doubt; see the notes after the results.", "structure": {"cell": {"a": 3.882, "c": 7.638}, "sites": [["Fe", "2a", 0, 0, 0], ["Pd", "2b", 0, 0, 0.5], ["Pd", "4d", 0, 0.5, 0.25]], "relaxed_in": "r²SCAN", "starting_structure": "a calculated one from the Alexandria database"}, "values": {"log_moment_slope_with_log_volume": 0.14, "hydrostatic_bulk_modulus_GPa": 184}, "measured": ["Measured on Pd3Fe (atomically ordered cubic (Cu3Au type), Pm-3m): bulk modulus 188 GPa (single crystal, high-pressure single-crystal neutron diffraction)."], "ground_state": {"method": "r²SCAN", "program": "dft", "energy_above_hull_meV_per_atom": 6, "magnetic_order": "ferromagnetic"}, "notes_on_the_results": {"notes": ["With 2% less and more volume (steps of 0.02 in ln V), and the shape and atoms relaxed, in the same magnetic order, the pressure changes by +3.87 and −3.49 GPa, which is a bulk modulus of 184 GPa. Each 1% of volume changes a by 0.35% and c by 0.29%.", "The integral of the spin density's size, which is 1.16 μB per atom, changes by −0.29% when squeezed and by +0.26% when stretched, so d ln m/d ln V is 0.14. The net moment changes by −0.009 and +0.008 μB per formula unit.", "The remaining notes are on the crystal's structure and ground state.", "Another structure of this formula, one built by analogy with a form of MnPd₃, in space group I4/mmm too but with its atoms arranged differently, lies 6 meV per atom below the crystal."]}, "run_times": {"this_property": ["r²SCAN relaxation in a fixed cell, 7 runs (4 atoms, 3,456 k-points, spin-polarised, 1 step): 10 to 17 s each on 16 vCPUs (AMD EPYC), summing to 85 s."]}}